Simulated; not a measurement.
{"formula": "CsHg3Br7", "space_group": "C2/m", "property": "relaxed structure and formation energy", "method": {"name": "r²SCAN+rVV10", "program": "dft"}, "notes": ["The values with spin–orbit coupling rest on a further run, with no atom moved. All the others leave it out.", "The hull is built from a list of measured and predicted phases of these elements, in the same method. Most of those were relaxed by a learned potential and then loosely by DFT, which in a few left the potential's cell as it was.", "A label such as Hg1 counts that element's sites, in the structure's order.", "The formation energy is relative to bcc Cs, solid Hg and solid Br₂.", "Our list of phases has no other structure of this formula, so none was compared.", "The gap of a halide in r²SCAN+rVV10 is typically 25 to 35% too narrow, by our tests."], "caution": "Some of these results are doubtful; see the notes after them.", "values": {"formation_energy_eV_per_atom": -0.814, "energy_above_hull_meV_per_atom": 23, "cohesive_energy_eV_per_atom": 2.03, "band_gap_eV": 2.02, "gap_is_direct": false, "least_direct_gap_eV": 2.14, "density_g_per_cm3": 6.03, "volume_Å3_per_atom": 32.41, "magnetic_order": "none", "formation_energy_with_spin_orbit_eV_per_atom": -0.81, "band_gap_with_spin_orbit_eV": 1.99, "least_direct_gap_with_spin_orbit_eV": 2.07, "dimensions_of_bonding": 3, "is_polar": false, "nearest_neighbours_Å": {"Hg–Br": 2.47, "Cs–Br": 3.43}, "neighbours": {"Cs": "12 Br at 3.43 to 4.25 Å [distorted CsBr₁₂ icosahedron]", "Hg1": "6 Br (2 at 2.47 and 4 at 3.19 Å, the nearest two 180° apart)", "Hg2": "5 Br (2 at 2.51, 1 at 2.99 and 2 at 3.31 Å, the nearest two 168° apart) [2 more Br at 3.58 Å]", "Br1": "2 Hg at 2.99 Å (180° apart) and 2 Cs at 3.43 Å", "Br2": "3 Hg (1 at 2.47 and 2 at 3.31 Å) and 1 Cs at 3.66 Å", "Br3": "2 Hg at 2.51 and 3.19 Å (98° apart) and 2 Cs at 3.88 and 4.25 Å"}, "lowest_mixture_of_other_formulas": [{"formula": "CsHg5Br11", "space_group": "C2/m", "share_of_atoms": 0.515, "formation_energy_eV_per_atom": -0.735, "structure_is_by_analogy": true}, {"formula": "CsHg2Br5", "space_group": "P2_1/m", "share_of_atoms": 0.485, "formation_energy_eV_per_atom": -0.947, "structure_is_from": "the Materials Project"}], "energy_above_that_mixture_meV_per_atom": 23}, "structure": {"cell": {"a": 9.258, "b": 11.237, "c": 6.863, "beta": 93.03}, "sites": [["Cs", "2a", 0, 0, 0], ["Hg", "2b", 0, 0.5, 0], ["Hg", "4h", 0, 0.2658, 0.5], ["Br", "2c", 0, 0, 0.5], ["Br", "4i", 0.3462, 0, 0.2839], ["Br", "8j", 0.1667, 0.2885, 0.2261]], "relaxed_in": "r²SCAN+rVV10", "before_relaxation": {"source": "a calculated one from the Alexandria database", "space_group": "C2/m", "cell": {"a": 11.081, "b": 11.464, "c": 7.24, "beta": 96.76}, "sites": [["Cs", "2a", 0, 0, 0], ["Hg", "2b", 0, 0.5, 0], ["Hg", "4h", 0, 0.2584, 0.5], ["Br", "2c", 0, 0, 0.5], ["Br", "4i", 0.3408, 0, 0.2166], ["Br", "8j", 0.1327, 0.2839, 0.2476]]}}, "notes_on_the_results": {"notes": ["DFT reaches this structure both by itself and after a learned potential has taken the relaxation's first steps. No distortion of lower symmetry was looked for, except any that an order of spins or orbitals brings, so the crystal may be unstable against one.", "The crystal's relaxation moved far from the starting structure.", "Through its 6 Br, Hg1 shares edges with 4 Hg. Through its 5 Br, Hg2 shares edges with 3 Hg, and a corner with 1 Hg (Hg–Br–Hg 180°). That count leaves out Cs.", "The crystal's strongest bonds, judged by their lengths, formed layers before its relaxation, and now form a three-dimensional network. A bond that joins them, Cs–Br, has shortened from 5.26 to 4.25 Å.", "No moments survive from a start with parallel spins.", "The band gap is indirect, from the zone-boundary point k = (0.5, 0.5, 0) to Γ. The least direct gap lies at Γ. Here k is in the reciprocal axes of the conventional cell."], "on_the_method": {"known_error": "On compounds with a large volume per atom in our tests, it missed measured formation enthalpies by 0.06 eV per atom and volumes by 1.7% on average. Its competing phases and elements may have used any of our builds. Put on one zero, their energies agreed within 0.13 meV per atom in nine of ten, but about one magnetic run in fifty ended in another state."}}, "run_times": {"relaxation_and_ground_state": ["The learned potential PET-MAD, first guess at the structure, which DFT may not use (11 atoms): 10 s on 4 vCPUs (AMD EPYC).", "r²SCAN+rVV10 single point, 3 runs (11 atoms, 24 k-points): from 7 s to 21 s (spin-polarised) on 4 vCPUs (Intel Xeon), summing to 47 s.", "r²SCAN+rVV10 relaxation, 4 runs (11 atoms): from 7 s (120 k-points, 2 steps) to 23 s (24 k-points, 6 steps) on 16 vCPUs, summing to 51 s.", "r²SCAN+rVV10 single point with band energies, 2 runs (11 atoms, 24 k-points): 6 s (bands at 36 k-points) and 12 s (bands at 77 k-points) on 16 vCPUs.", "r²SCAN+rVV10+SOC single point with band energies (11 atoms, 24 k-points, bands at 12 k-points): 9 s on 16 vCPUs (AMD EPYC).", "Together these used 25 vCPU-minutes."]}}